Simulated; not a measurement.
{"what": "The passage of one Cu atom through monolayer h-BN with a four-atom hole (one N and its three neighbours).", "series": ["Metals through monolayer h-BN with a four-atom hole (one N and its three neighbours) (the metal changes)", "Cu through openings in monolayer h-BN (the opening changes)"], "method": "Plane-wave PAW DFT in our DFT code, with a smooth cutoff about 510 eV, Gaussian smearing of 0.01 eV, a dipole correction and a search for lower electronic states at each minimum and top. Structures, and every value that names no other method, are from r²SCAN+rVV10 on Γ alone, at its own lattice constant. The values of HSE06+rVV10, rev-vdW-DF2, RPBE are single points at those structures, and not their own minima or saddles. HSE06's rVV10 has our DFT code's own fitted damping. RPBE has no dispersion. The periodic cell is neutral, with one guest, and the sheet free-standing, with no substrate, metal film or field. Energies are static, with no zero-point or thermal terms, and with collinear spin and no spin–orbit coupling.", "search": "The learned potential PET-MAD-S 1.6 proposed the structures: it dropped the atom on up to ten spots of each face (or of one, where they're alike) and put it at 16 random places in the sheet, all within 3.1 Å of the defect's middle, and relaxed 1 way through, of which 1 had its minima relaxed in DFT. The minima and tops given here were then relaxed in r²SCAN+rVV10, with every atom free and the cell fixed, the tops by a climbing elastic band. The atom was also dropped into the widest channel in r²SCAN+rVV10 itself. The path is the lowest over all those hops, which may be joined through copies by symmetry. Hops that looked far lower than the highest weren't climbed. No path was tried on which the atom stays behind in place of one of the sheet's, so a lower route may exist.", "lab_check": "The barriers are unchecked, as we found no measured one for a metal's passage through a known opening. Against related measurements, mostly on supported sheets or bulk crystals, r²SCAN+rVV10 missed two of our marks. Taking a top under the free atom's energy plus 0.3 eV as passable, it gave 4 of 5 reported outcomes (3 of them inferred with DFT's help), but not the only one that was blocked, Au at bilayer silica. For K on graphene it gave a binding 46% (0.46 eV) stronger, and a height just over 7% lower, than those on graphite, against marks of 25% and 7%. It met our marks on 6 bond lengths in graphene's holes (1.2% off on average; 4 are EXAFS fits of N-doped carbon powders) and on adatoms' sites and magnetism (5 of 6 right, but not Co's site).", "known_errors": "The search can miss a lower path or minimum. A second one, with other random starts and twice the effort, moved 5 of 58 random cases' barriers by over 0.1 eV: one down by 0.4 eV (53%), and four up by 8 to 14%. Another learned potential led DFT to a barrier over 0.1 eV lower in 2 of 27 (by 4 to 5%), and to such a deeper minimum in 1 of 28 (by 7% of its binding). Cells about twice as large moved 10 barriers by 0.05 eV on average (1.5% of their mean, but 45% of the smallest), and their binding energies by up to 7%, though the cases that depend most on the k-mesh weren't among them. In 4 cases VASP, on the same structures, differed by up to 0.02 eV in the barrier (at most 8%) and up to 0.13 eV in the binding energy (29% of that one).", "definitions": "A minimum counts if the guest has pulled none of the sheet's atoms from its place and lies within 3.9 Å of the defect's axis, or else only where no other was found. A landing is the lowest such one that an atom dropped from that side relaxed into, which can lie within the sheet, or at which the proposed paths stopped at over 0.5 Å from the middle on that side, if the way from there has the same top. A barrier is the path's top over that landing, so it leaves out the energy to get away again afterwards. The binding energy is the free atom's and the empty sheet's, less that of the deepest minimum that counts, which needn't lie on the path. A height is over the sheet's middle plane, as that lies about the atom. The solid metal is fcc Cu.", "empty_sheet": {"cell": "B33N35", "unstrained_lattice_constant_A": 2.499, "faces_are_alike": true, "widest_straight_channel_radius_to_the_nuclei_A": 2.3, "buckling_A": 0.0, "cell_moment_muB": {"r²SCAN+rVV10": 0.0, "HSE06+rVV10": 0.0, "rev-vdW-DF2": 0.0, "RPBE": 0.0}, "highest_filled_and_lowest_empty_level_from_the_upper_vacuum_eV": {"r²SCAN+rVV10": [-5.93, -3.62], "HSE06+rVV10": [-6.51, -3.04]}, "about": "This is the lowest form that was found from starts near the plain cut. One whose atoms have hopped to other sites could be lower.", "largest_move_as_the_opening_relaxed_A": 0.48}, "free_atom_moment_muB": {"r²SCAN+rVV10": 1.0, "HSE06+rVV10": 1.0, "rev-vdW-DF2": 1.0, "RPBE": 1.0}, "outcome": "From above the atom relaxes as far as it does from below, so no barrier was found on the way in. What holds it back is the depth of its minimum. In r²SCAN+rVV10 the opening holds the atom 5.3 eV more tightly than the perfect sheet does, so getting away costs more than passing.", "energies": {"barrier_from_above_eV": {"r²SCAN+rVV10": 0.0}, "binding_energy_eV": {"r²SCAN+rVV10": 5.87, "HSE06+rVV10": 5.03, "rev-vdW-DF2": 4.33, "RPBE": 3.58}, "deepest_minimum_over_the_solid_metal_eV": {"r²SCAN+rVV10": -1.73}, "deepest_minimum_over_an_adatom_on_the_perfect_sheet_eV": {"r²SCAN+rVV10": -5.28, "HSE06+rVV10": -4.77, "rev-vdW-DF2": -3.99, "RPBE": -3.7}}, "agreement": {"binding_energy": "The 4 functionals span 2.29 eV (39% of r²SCAN+rVV10's value), and agree on the sign."}, "landing_from_above": {"height_A": -0.1, "nearest_neighbours_A": {"N": [1.8, 1.92, 2.19], "B": [2.32]}, "guest_hirshfeld_moment_muB": 0.01, "guest_bader_charge_e": 1.04, "largest_move_of_a_sheet_atom_A": 0.76, "cell_moment_muB": {"r²SCAN+rVV10": 1.0, "HSE06+rVV10": 1.0, "rev-vdW-DF2": 1.0, "RPBE": 1.0}, "highest_filled_and_lowest_empty_level_from_the_upper_vacuum_eV": {"r²SCAN+rVV10": [-6.05, -5.48], "HSE06+rVV10": [-6.58, -5.37]}}, "structures": {"about": "Cartesian positions in Å, from r²SCAN+rVV10, of the guest and of 24 of the sheet's atoms about its way.", "cell": [[14.996, 0.0, 0.0], [-7.498, 12.987, 0.0], [0.0, 0.0, 14.0]], "empty": ["B -2.51 2.80 0.00", "N -1.40 1.83 0.00", "B 1.17 -3.57 0.00", "N 2.45 -4.28 0.00", "N 0.89 -2.13 0.00", "N 2.29 0.29 0.00", "B 0.00 2.41 0.00", "N 1.40 1.83 0.00", "N 0.00 4.07 0.00", "B 2.09 -1.20 0.00", "N 3.52 -2.03 0.00", "B 3.68 0.77 0.00", "B 2.51 2.80 0.00", "N 3.78 2.18 0.00", "B -3.66 -3.52 0.00", "N -2.45 -4.28 0.00", "N -3.52 -2.03 0.00", "B -3.68 0.77 0.00", "N -2.29 0.29 0.00", "N -3.78 2.18 0.00", "B -1.17 -3.57 0.00", "N 0.00 -4.37 0.00", "B -2.09 -1.20 0.00", "N -0.89 -2.12 0.00"], "landing_from_above": ["Cu -0.35 -0.91 -0.02", "B -2.48 2.87 -0.28", "N -1.22 2.28 -0.51", "B 1.19 -3.53 -0.04", "N 2.45 -4.28 -0.10", "N 1.16 -2.08 -0.11", "N 2.58 0.03 -0.25", "B 0.03 2.83 -0.15", "N 1.28 2.22 0.16", "N 0.01 4.31 -0.07", "B 2.41 -1.38 -0.11", "N 3.70 -2.12 -0.11", "B 3.77 0.77 -0.07", "B 2.54 2.88 0.08", "N 3.79 2.19 0.04", "B -3.79 -3.64 0.24", "N -2.53 -4.36 0.26", "N -3.81 -2.21 0.23", "B -3.61 0.67 -0.04", "N -2.38 -0.09 0.13", "N -3.70 2.13 -0.16", "B -1.27 -3.65 0.27", "N -0.02 -4.32 0.07", "B -2.57 -1.48 0.31", "N -1.38 -2.26 0.57"]}, "run_times": ["relaxation with r²SCAN+rVV10 in our DFT code (2 atoms): 4 s on 8 vCPUs (AMD EPYC).", "starting structures, relaxed by the learned potential PET-MAD-S 1.6 (68 atoms): 63 s on 4 vCPUs (AMD EPYC).", "r²SCAN+rVV10 relaxations in our DFT code, with searches for lower electronic states, 25 runs (68 to 69 atoms): 26 to 401 s each on 16 vCPUs (AMD EPYC).", "a search for resting places and paths, by the learned potential PET-MAD-S 1.6 (69 atoms): 289 s on 8 vCPUs (AMD EPYC).", "single points in our DFT code, with searches for lower electronic states, by r²SCAN+rVV10, rev-vdW-DF2, RPBE, 3 runs (1 to 69 atoms): 37 to 122 s each on 16 vCPUs (AMD EPYC).", "HSE06+rVV10 single point in our DFT code, started from r²SCAN+rVV10's, with searches for lower electronic states, 3 runs (1 to 69 atoms): 16 to 61 s each on one H200.", "r²SCAN+rVV10 relaxation of the solid metal in our DFT code (1 atoms): 9 s on 8 vCPUs (AMD EPYC)."]}